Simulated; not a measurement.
{"formula": "Y6Sb3AsS2", "space_group": "C2/m", "property": "Bader charges", "method": {"name": "r²SCAN+rVV10, with Bader's analysis of the density", "program": "our DFT code", "known_error": "In our tests on over 100 crystals, our DFT code's and VASP's mean charges of an element differed by 0.01 e in the median, and by about 0.3 e at most, in perchlorates, where our DFT code's match a calculation with all the electrons."}, "notes": ["A Bader charge is not an oxidation state: in a salt it's usually smaller, and in an alloy it also counts how the atoms share the space.", "Our own script averages the atoms' charges, and gives any maximum of the density on a bond between two like atoms of a non-metal or metalloid to those atoms.", "Electrons between the atoms, as in an electride, count as an atom's unless the density has a maximum there.", "The values leave out spin–orbit coupling."], "structure": {"cell": {"a": 7.219, "b": 12.503, "c": 7.247, "beta": 109.39}, "sites": [["Y", "4i", 0.2436, 0, 0.731], ["Y", "8j", 0.244, 0.3333, 0.7321], ["Sb", "2a", 0, 0, 0], ["Sb", "4g", 0, 0.3337, 0], ["As", "2d", 0, 0.5, 0.5], ["S", "4h", 0, 0.1664, 0.5]], "relaxed_in": "r²SCAN+rVV10", "starting_structure": "a calculated one from the Alexandria database"}, "values": {"mean_charges_e": {"Y": 1.75, "Sb": -1.77, "As": -1.96, "S": -1.61}, "mean_basin_volumes_Å3": {"Y": 16.1, "Sb": 39.4, "As": 34.1, "S": 29.7}}, "ground_state": {"method": "r²SCAN+rVV10", "program": "our DFT code", "energy_above_hull_meV_per_atom": 38, "magnetic_order": "none"}, "run_times": {"this_property": ["Our DFT code, r²SCAN+rVV10 single point with Bader charges (12 atoms, 288 k-points): 21 s on 16 vCPUs (AMD EPYC)."]}}